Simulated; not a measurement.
{"formula": "Ba5SiO4Cl6", "space_group": "C2/c", "property": "refractive index and optical absorption", "method": {"name": "r²SCAN by independent particles, moved to HSE06's gap, without excitons, local fields, phonons or spin–orbit coupling", "program": "dft", "known_error": "In our tests on 54 crystals with direct gaps over 1.2 eV, it missed the refractive index measured below the gap by 3% on average, while Abbe numbers were about a quarter too high, and absorption near the edge was often only half the measured."}, "notes": ["The onsets share the error of HSE06's gap. In our tests on 19 crystals other than halides to which it gave over 6 eV, HSE06 missed the measured gap, mostly an edge of absorption, by 0.65 eV on average, and was usually too narrow.", "The remaining notes are on the crystal's structure and ground state.", "The gap in r²SCAN is typically 20 to 30% too narrow, by our tests."], "structure": {"cell": {"a": 9.485, "b": 14.791, "c": 11.777, "beta": 104.7}, "sites": [["Ba", "4e", 0, 0.7019, 0.25], ["Ba", "8f", 0.0541, 0.1271, 0.4803], ["Ba", "8f", 0.1535, 0.4225, 0.1334], ["Si", "4e", 0, 0.9227, 0.25], ["O", "8f", 0.0786, 0.02, 0.8674], ["O", "8f", 0.1211, 0.1438, 0.7145], ["Cl", "4c", 0.25, 0.25, 0], ["Cl", "4e", 0, 0.2584, 0.25], ["Cl", "8f", 0.1314, 0.3499, 0.5498], ["Cl", "8f", 0.1771, 0.4713, 0.8674]], "relaxed_in": "r²SCAN", "starting_structure": "a measured one from the Crystallography Open Database"}, "values": {"refractive_index_at_long_wavelengths": 1.73, "electronic_permittivity": 3.0, "refractive_index_at_589_nm": 1.75, "refractive_index_at_589_nm_by_polarisation": {"at 32° from a": 1.75, "along b": 1.75, "at 17° from c": 1.76}, "birefringence_at_long_wavelengths": 0.015, "birefringence_at_589_nm": 0.015, "abbe_number": 49, "onset_of_direct_absorption_at_1_per_μm_eV": 6.59, "onset_above_band_gap_eV": 0.37, "onset_of_direct_absorption_at_10_per_μm_eV": 7.1, "direct_absorption_at_589_nm_per_μm": 0, "efficiency_of_an_ideal_solar_cell_0.5_μm_thick_by_direct_absorption_percent": 0.0}, "ground_state": {"method": "r²SCAN", "program": "dft", "energy_above_hull_meV_per_atom": 0, "magnetic_order": "none"}, "notes_on_the_results": {"notes": ["Every transition is moved up by 0.86 eV, which makes the least direct gap 6.22 eV, as in HSE06. That is also its band gap.", "The transition across r²SCAN's least direct gap, at Γ, is weak: its Kane energy 2|p|²/m is 0.06 eV, as a mean over polarisations. The first transition at that point whose mean Kane energy is 1 eV or more lies 0.54 eV higher.", "Direct absorption that is under 1 per μm, but can still matter in a thick piece, begins at the least direct gap of 6.22 eV.", "Some polarisation reaches 1 per μm at 6.56 eV, and at 6.75 eV all of them do, a spread of 0.19 eV. The first polarisation lies at 38° from c and the last at 31° from c, 68° apart.", "Up to 13 eV, the mean ε₂, smoothed, has a peak of 5.2 at 8.9 eV."]}, "run_times": {"this_property": ["HSE06 single point with band energies (32 atoms, 8 k-points, bands at 3 k-points): 36 s on 32 vCPUs (AMD EPYC).", "r²SCAN single point with independent-particle optics, 2 runs (32 atoms, 24 k-points): 36 s (1 k-point for the optics, 132 empty bands) and 15 min (195 empty bands) on 16 vCPUs (AMD EPYC).", "Together these used 4.6 vCPU-hours."]}}